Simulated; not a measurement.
{"formula": "Ti5AlSn3", "space_group": "P6_3/mcm", "property": "magnetic ground state among collinear orders", "method": {"name": "r²SCAN", "program": "dft", "known_error": "On metals with no moment on V to Ni or in an f shell in our tests, it told rightly whether a magnet has a net moment or is an antiferromagnet in 4 of 7, gave moments to 7 of 18 that have no magnetic order, and made weak magnets' moments several times too large. Its competing phases and elements may have used any of our builds. Put on one zero, their energies agreed within 0.13 meV per atom in nine of ten, but about one magnetic run in fifty ended in another state."}, "notes": ["The moments are spins alone, and a site's is that within a sphere whose radius is about 0.4 of its atom's shortest bond.", "A label such as Ti1 counts that element's sites, in the structure's order.", "The values with spin–orbit coupling rest on a further run, with no atom moved and the spins started along c. All the others leave it out.", "r²SCAN can give a metal moments that are too large, or that the real one lacks, and can choose the wrong order."], "caution": "Some of these results are doubtful; see the notes after them.", "values": {"magnetic_order": "antiferromagnetic", "kind_of_order_is_decided_in_this_method": true, "net_moment_μB_per_formula_unit": 0.0, "site_moments_μB": {"Ti1": [0.61, -0.61], "Ti2": [0.13, -0.13, 0.0]}, "with_spin_orbit": {"sizes_of_spin_moments_μB": {"Ti": {"from": 0.0, "to": 0.6}}}, "without_it_on_the_same_k_points": {"sizes_of_spin_moments_μB": {"Ti": {"from": 0.0, "to": 0.6}}}, "list_of_orders": [{"order": "the ground state's order (spins opposed in none of the Ti1–Ti1 pairs at 2.79 Å and 1/3 at 4.74 Å)", "energy_meV_per_magnetic_atom": -3.8}, {"order": "parallel spins", "energy_meV_per_magnetic_atom": 0}, {"order": "spins opposed in half of the Ti1–Ti1 pairs at 2.79 Å and none at 4.74 Å (0.3 μB on Ti)", "energy_meV_per_magnetic_atom": 0.0}, {"order": "spins opposed in half of the Ti1–Ti1 pairs at 2.79 Å and 1/3 at 4.74 Å (0.4 μB on Ti)", "energy_meV_per_magnetic_atom": 2.5}]}, "structure": {"cell": {"a": 8.218, "c": 5.589}, "sites": [["Ti", "4d", "1/3", "2/3", 0], ["Ti", "6g", 0.2718, 0, 0.25], ["Al", "2b", 0, 0, 0], ["Sn", "6g", 0.6155, 0, 0.25]], "relaxed_in": "r²SCAN", "starting_structure": "a calculated one from the Alexandria database"}, "ground_state": {"method": "r²SCAN", "program": "dft", "energy_above_hull_meV_per_atom": 0}, "notes_on_the_results": {"notes": ["By their coarse meshes of k-points, the list's energies can be several meV off.", "Spins are parallel out to 2.79 Å, and opposed in 1/3 of the Ti1–Ti1 pairs at 4.74 Å and in 1/3 at 5.51 Å. The spins form (100) layers 2.4 to 4.7 Å apart, two up and two down.", "This is the lowest state found from 14 collinear starts. The list's distances and energies, per magnetic atom, are from rougher runs with fewer k-points, on the structure relaxed from parallel spins. With the full k-points, and relaxed only where that promised a gain, this state lies 4.4 meV per magnetic atom below parallel spins. Relaxing this order promised next to no gain, so its structure is the one to which the parallel start relaxed. The list leaves out further states, from +2.7 up. The atoms that count as magnetic here are 2/5 of the Ti."]}}